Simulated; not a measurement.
{"formula": "TlGeAsO6", "space_group": "P312", "property": "orbital make-up of the electronic states", "method": {"name": "r²SCAN, with Löwdin's projections of the states", "program": "our DFT code", "known_error": "In our tests on 61 crystals, our DFT code and VASP agreed within 0.05 eV on a centre and 1 point on a share nine times in ten, but another choice of orbitals often changes a share by 10 to 60% of itself, and typically moves a centre by 0.1 eV, or by 0.3 for an early metal's d and 0.7 for a metal's p."}, "notes": ["Our DFT code projects the states on free atoms' orbitals, made orthogonal by Löwdin's method, and our own script averages over energy, so counts and shares are approximate.", "A shell's centre is the mean energy of the middle 80% of its filled states, over all its element's atoms, and its marks are the means around their 10% and 90% points. Its count includes its share of the bonds, so a formally empty shell has one too.", "What a shell has below the lowest energy that is counted, as in the 2s bands of N, O and F, is left out, so its count can be short.", "Energies are from the valence-band top, and states are counted down to −12 eV, or −17 for Tl 6s, Ge 4s and As 4s. A shell may have gaps between its marks, so its centre is a mean and needn't be a level. Weight in a distant band can pull a mark far out, and the centre too.", "The shares of the highest filled and the lowest empty state are means over any states that are degenerate with them. Those within 0.3 eV can differ, since a flatter band nearby can outweigh that state.", "The rest of the states lies in shells that aren't named, such as most elements' outer s, or in no orbital, as between the atoms.", "These states are calculated without spin–orbit coupling, which would split Tl 6p.", "The remaining notes are on the crystal's structure and ground state.", "The gap in r²SCAN is typically 20 to 30% too narrow, by our tests."], "values": {"filled_shells": {"Tl 6s": {"electrons_per_atom": 0.8, "centre_eV": -5.3, "lower_mark_eV": -7.2, "upper_mark_eV": -2.6}, "Tl 6p": {"electrons_per_atom": 0.7, "centre_eV": -3.28, "lower_mark_eV": -6.1, "upper_mark_eV": -1.3}, "Ge 4s": {"electrons_per_atom": 0.6, "centre_eV": -7.33, "lower_mark_eV": -9.8, "upper_mark_eV": -5.4}, "Ge 4p": {"electrons_per_atom": 0.9, "centre_eV": -4.21, "lower_mark_eV": -6.3, "upper_mark_eV": -2.2}, "As 4s": {"electrons_per_atom": 0.7, "centre_eV": -9.23, "lower_mark_eV": -10.3, "upper_mark_eV": -6.9}, "As 4p": {"electrons_per_atom": 1.2, "centre_eV": -4.98, "lower_mark_eV": -6.4, "upper_mark_eV": -3.1}, "O 2p": {"electrons_per_atom": 4.9, "centre_eV": -2.38, "lower_mark_eV": -6.5, "upper_mark_eV": -0.3}}, "shares_within_0.3_eV_of_the_valence_band_top_percent": {"O 2p": 97, "the rest": 2}, "shares_within_0.3_eV_of_the_conduction_band_bottom_percent": {"Tl 6s": 44, "O 2p": 13, "As 4s": 10, "Ge 4s": 7, "Tl 6p": 1, "the rest": 24}, "shares_of_the_highest_filled_state_percent": {"O 2p": 98, "the rest": 2}, "shares_of_the_lowest_empty_state_percent": {"Tl 6s": 47, "As 4s": 11, "Ge 4s": 8, "O 2p": 7, "the rest": 26}}, "structure": {"cell": {"a": 4.918, "c": 4.746}, "sites": [["Tl", "1a", 0, 0, 0], ["Ge", "1d", "1/3", "2/3", 0.5], ["As", "1f", "2/3", "1/3", 0.5], ["O", "6l", 0.3766, 0.0075, 0.2845]], "relaxed_in": "r²SCAN", "starting_structure": "a calculated one from the Alexandria database"}, "ground_state": {"method": "r²SCAN", "program": "our DFT code", "energy_above_hull_meV_per_atom": 0, "magnetic_order": "none"}, "run_times": {"this_property": ["Our DFT code, r²SCAN single point with density of states (9 atoms, 6×6×6 k-mesh, 2,028-point k-mesh for the density of states): 11 s on 16 vCPUs (AMD EPYC)."]}}